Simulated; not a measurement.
{"formula": "Ta3V8Mo", "space_group": "P3m1", "property": "optical response and colour of a metal", "method": {"name": "r²SCAN", "program": "dft", "known_error": "In our tests on 21 metals, its reflectance near 633 nm missed the measured one by 4 percentage points in the median, but by 19 to 28 in copper, TiN and AuAl₂, and in an earlier test by 38 in VN."}, "notes": ["The spectrum is that of independent particles, without local fields or spin–orbit coupling. The free electrons' damping isn't calculated, but taken as 0.1 eV. The transitions between bands are smeared by 0.1 eV, and their lifetimes, which would smooth peaks and dips, are left out.", "A reflectance is a flat surface's at normal incidence, and the colour is that of its mirror reflection in daylight. They and ε are means over polarisations. The film is free-standing and has that mean ε, and the sunlight is AM1.5G. The sphere is far smaller than the wavelength, and a value for a range is a mean over photon energy.", "The lowest plasmon is taken as the first energy at which ε₁ rises through zero with an ε₂ under 2, or under 5 if that zero is sharp. The strongest peak of energy loss can lie far higher. Over 8 eV ε₁ often grazes zero, so the plasmon can be many eV wide, and another zero could have counted. Its energy hasn't been tested against measurement."], "structure": {"cell": {"a": 5.037, "c": 8.04}, "sites": [["Ta", "1a", 0, 0, 0], ["Ta", "1a", 0, 0, 0.3776], ["Ta", "1b", "1/3", "2/3", 0.5025], ["V", "1c", "2/3", "1/3", 0.4394], ["V", "1c", "2/3", "1/3", 0.9385], ["V", "3d", 0.4973, 0.5027, 0.1867], ["V", "3d", 0.8358, 0.1642, 0.6909], ["Mo", "1b", "1/3", "2/3", 0.8785]], "relaxed_in": "r²SCAN", "starting_structure": "a calculated one from the Alexandria database"}, "values": {"unscreened_plasma_energy_of_free_electrons_eV": 2.91, "least_unscreened_plasma_energy_over_polarisations_eV": 2.01, "polarisation_of_plasmon_and_onset": "across c", "lowest_plasmon_eV": 10.05, "interband_onset_eV": null, "reflectance_percent": {"450 nm": 62, "550 nm": 63, "633 nm": 62, "650 nm": 62}, "permittivity_at_633_nm": {"ε1": 5.3, "ε2": 39}, "interband_ε2": {"0.5 eV": 60, "0.75 eV": 50, "1 eV": 49, "1.25 eV": 45, "1.5 eV": 43, "2 eV": 38, "3 eV": 20, "5 eV": 16}, "colour_CIELAB": {"L*": 83, "a*": -1, "b*": 1, "C*": 2}, "sunlight_absorbed_by_an_opaque_piece_percent": 38, "daylight_through_a_10_nm_film_percent": 11, "width_of_hyperbolic_range_eV": 0.0, "absorption_of_a_small_sphere_in_water_um2_per_um3": {"400 to 700 nm": 9.2, "700 to 1350 nm": 2.8}, "mean_interband_ε2_from_800_to_2500_nm": 49}, "ground_state": {"method": "r²SCAN", "program": "dft", "energy_above_hull_meV_per_atom": 15, "magnetic_order": "none"}, "notes_on_the_results": {"notes": ["The free electrons' plasma energy is 2.91 eV (3.3 across c and 2.0 along c). The plasmon is given for light polarised across c, where the crystal conducts best. That polarisation's ε₁ first rises through zero at 0.52 eV, but with an ε₂ of 58 that is too damped to count as a plasmon. The lowest zero that is sharp, or has little loss, is the plasmon at 10.05 eV.", "For light polarised across c, the ε₂ of the transitions between bands is already over 1 at 0.3 eV, the lowest energy that is looked at, so no onset is given. A clear window, in which it stays under 1 just above the plasmon, is looked for only where the plasmon lies under 5 eV.", "The absorption of a small sphere of it in water has no strong, clear peak between 0.5 and 5 eV, but rises to 31 μm² per μm³ by 5 eV. The sphere's plasmon needs ε₁ near −3.5 and a small ε₂.", "From 0.3 eV, the lowest energy that is looked at, to 0.51 eV, ε₁ is negative for one polarisation and positive for another, and that is the widest of several such stretches. But to count as hyperbolic it has to be larger in size than ε₂ in both, and no such range is 0.05 eV wide. Within that stretch it comes nearest at 0.30 eV, where ε is −56 + 117i across c and 39 + 82i along c."]}, "run_times": {"this_property": ["r²SCAN single point with independent-particle optics (12 atoms, 450 k-points, 196 bands, k·p interpolation between the k-points): 3.8 min on 4 vCPUs (AMD EPYC)."]}}